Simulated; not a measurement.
{"formula": "C20H14CdN16S2", "space_group": "P-1", "property": "refractive index and optical absorption", "method": {"name": "r²SCAN+rVV10 by independent particles, moved to HSE06's gap, without excitons, local fields, phonons or spin–orbit coupling", "program": "dft", "known_error": "In our tests on 54 crystals with direct gaps over 1.2 eV, it missed the refractive index measured below the gap by 3% on average, while Abbe numbers were about a quarter too high, and absorption near the edge was often only half the measured."}, "notes": ["Local fields would lower the index and the absorption most for light polarised perpendicular to its chains.", "The onsets share the error of HSE06's gap. In our tests on 150 semiconductors to which it gave 1 to 4 eV, HSE06 missed the measured gap by 0.3 eV on average, and was up to about 1 eV too narrow in ionic ones.", "Coordinates of k are in the reciprocal axes of the conventional cell.", "The remaining notes are on the crystal's structure and ground state.", "The gap in r²SCAN+rVV10 is typically 20 to 30% too narrow, by our tests."], "structure": {"cell": {"a": 7.486, "b": 8.947, "c": 9.876, "alpha": 70.99, "beta": 89.02, "gamma": 66.62}, "sites": [["Cd", "1a", 0, 0, 0], ["C", "2i", 0.0534, 0.6865, 0.8547], ["C", "2i", 0.1886, 0.5929, 0.4319], ["C", "2i", 0.2499, 0.924, 0.5627], ["C", "2i", 0.2804, 1.0099, 0.4255], ["C", "2i", 0.3179, 0.6143, 0.2319], ["C", "2i", 0.3438, 0.0888, 0.8211], ["C", "2i", 0.3735, 0.7511, 0.6357], ["C", "2i", 0.4208, 0.1637, 0.1454], ["C", "2i", 0.4363, 0.9151, 0.3668], ["C", "2i", 0.4768, 0.3285, 0.4354], ["N", "2i", 0.0412, 0.8066, 0.8849], ["N", "2i", 0.0834, 0.7475, 0.3402], ["N", "2i", 0.1654, 0.7603, 0.2134], ["N", "2i", 0.3155, 0.9762, 0.9318], ["N", "2i", 0.3395, 0.5033, 0.3694], ["N", "2i", 0.4456, 0.2508, 0.5669], ["N", "2i", 0.4653, 0.8145, 0.9534], ["N", "2i", 0.5089, 0.0076, 0.7671], ["H", "2i", 0.1319, 0.9934, 0.6141], ["H", "2i", 0.1655, 0.5414, 0.5426], ["H", "2i", 0.1881, 0.1458, 0.369], ["H", "2i", 0.2538, 0.2257, 0.7764], ["H", "2i", 0.2898, 0.2656, 0.1577], ["H", "2i", 0.3529, 0.6835, 0.7431], ["H", "2i", 0.4126, 0.5891, 0.1508], ["S", "2i", 0.0597, 0.5281, 0.8058]], "relaxed_in": "r²SCAN+rVV10", "starting_structure": "a measured one from the Crystallography Open Database"}, "values": {"refractive_index_at_long_wavelengths": 1.85, "electronic_permittivity": 3.42, "refractive_index_at_589_nm": 1.9, "refractive_index_at_589_nm_by_polarisation": {"at 31° from a": 1.66, "at 32° from c": 1.97, "nearly perpendicular to the ac plane": 2.05}, "birefringence_at_long_wavelengths": 0.351, "birefringence_at_589_nm": 0.388, "abbe_number": 22, "onset_of_direct_absorption_at_1_per_μm_eV": 3.83, "onset_above_band_gap_eV": 0.15, "onset_of_direct_absorption_at_10_per_μm_eV": 4.5, "direct_absorption_at_589_nm_per_μm": 0, "efficiency_of_an_ideal_solar_cell_0.5_μm_thick_by_direct_absorption_percent": 0.3}, "ground_state": {"method": "r²SCAN+rVV10", "program": "dft", "energy_above_hull_meV_per_atom": 261, "magnetic_order": "none"}, "notes_on_the_results": {"notes": ["Every transition is moved up by 0.84 eV, which makes the least direct gap 3.71 eV, as in HSE06. The band gap in HSE06 is 3.67 eV, and without phonons nothing is absorbed between the two.", "The transition across r²SCAN+rVV10's least direct gap, at a point near k = (−0.15, 0.25, 0.19), is forbidden or nearly so: its Kane energy 2|p|²/m is under 0.01 eV. The first transition at that point whose mean Kane energy is 1 eV or more lies 2.38 eV higher.", "Some polarisation reaches 1 per μm at 3.75 eV, and at 3.89 eV all of them do, a spread of 0.14 eV. The first polarisation lies at 45° from c and the last at 45° from c, 89° apart.", "Up to 11 eV, the mean ε₂, smoothed by 0.1 eV, has peaks of 0.46 at 4.0 eV, 2.9 at 5.1 eV, 7.4 at 6.6 eV and 2.9 at 7.3 eV.", "The remaining notes are on the crystal's structure and ground state.", "Its volume ends 5% smaller than in the measured structure from which it began. The calculation leaves out thermal and zero-point expansion."]}, "run_times": {"this_property": ["HSE06 single point with band energies (53 atoms, 18 k-points, bands at 8 k-points): 38 s on 32 vCPUs (AMD EPYC).", "r²SCAN+rVV10 single point with independent-particle optics (53 atoms, 36 k-points, 237 bands, k·p interpolation between the k-points): 48 s on 16 vCPUs (AMD EPYC).", "r²SCAN+rVV10 single point with independent-particle optics (53 atoms, 36 k-points, 1 k-point for the optics, 76 empty bands): 34 s on 16 vCPUs (AMD EPYC).", "Together these used 42 vCPU-minutes."]}}